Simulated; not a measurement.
{"subject": "Diffusion of one Si adatom on Ir(100)", "series": ["Adatoms on Ir(100), in which the adatom changes", "Si adatoms on metals' fcc (100) faces, in which the substrate's metal changes"], "substrate": "The cell has Ir₈₀ and one adatom, in 10.84 × 10.84 Å at 90°, and is 23.2 Å high. It was cut from the fcc crystal (a = 3.834 Å in r²SCAN+rVV10), with close-packed rows along x, and its lowest 32 atoms are held. The clean slab was relaxed in each semilocal method, also from one random shake, which found nothing lower by over 0.02 eV. No other reconstruction was tried, whatever the real face does.", "method": {"r²SCAN+rVV10": "Plane-wave PAW in the DFT code, with a cutoff of 570 eV (the middle of a smooth one), 3 × 3 k-points centred on Γ, Gaussian smearing of 0.15 eV extrapolated to zero, and a dipole correction. Sites and saddles were run without spin, unless a test of each found a lower magnetic state. Each site and saddle is converged to 0.03 eV/Å on DFT's own forces, and each saddle's DFT curvature along its path is negative or nearly zero, unless a doubt says otherwise. Forces had an SCF tolerance of 1e-6 eV an atom, which is looser than the default. Each energy had the default, and the program's search for lower electronic states.", "PBEsol": "Converged in the same way at its own lattice constant (-0.1%), with a cutoff of 420 eV. Its points began at r²SCAN+rVV10's, and it had no search of its own for other sites or paths.", "RPBE": "Converged in the same way at its own lattice constant (+1.4%), with a cutoff of 420 eV. Its points began at r²SCAN+rVV10's, and it had no search of its own for other sites or paths.", "search": "The learned potential PET-MAD-S v1.6.0 and then PET-OMAD-S v1.0.0, corrected to this case's 15 r²SCAN+rVV10 points, proposed the structures. From 5 unlike places it found 1 site and traced 1 path between sites, and 2 exchanges with one surface atom, of which DFT followed the lowest if it came within about 0.6 eV of the hops. Every energy here is DFT's, but which sites a saddle joins, and the stability of each point in other directions, rest on that corrected potential.", "left_out": "The energies have no zero-point or thermal part, and no spin–orbit coupling. The cell is neutral, and the surface has no defects but those named."}, "known_errors": ["Against 87 measured barriers on flat faces, mostly of metals, r²SCAN+rVV10's median error is 26% (0.08 eV), more often too high than too low, which misses our mark of 20%. Between cases that share an adatom or a substrate and differ by over 0.1 eV, it has the right order in 169 of 186 pairs, with a mean error of 47% of the mean difference. The measurements have errors too, and those of different laboratories sometimes differ severalfold. On the 67 that all three have, the median errors are 25% in r²SCAN+rVV10, 26% in PBEsol and 19% in RPBE.", "Against 26 measured adsorption energies of metal atoms, nearly all on metals, r²SCAN+rVV10's median error is 26% (0.53 eV; always guessing the measured median gives 15%), and it binds too strongly in 21. That misses our mark of 10%.", "A harder search from other starts, begun on another potential, was made for 24 random cases of this sort. It changed none of 31 barriers by over 0.03 eV, and 2 more had a value in only one of the searches. Rearranged structures are only met by chance, and it met one over 0.1 eV below the usual search's lowest in 1 of those cases. In one its lowest site was 1.6 eV (20%) higher.", "In 15 random cases on flat metals, two more layers with a finer k-mesh and more vacuum changed barriers by a mean of 0.01 eV (2% of their mean size) and at most 0.03 eV, and adsorption energies by a mean of 0.04 eV (1% or less of their mean size) and at most 0.14 eV. In 1 case the larger cell gave no barrier. In one more the two cells' lowest sites were unlike structures, 2.8 eV apart.", "In 11 random cases on flat metals, a wider cell changed barriers by a mean of 0.01 eV (3% of their mean size) and at most 0.07 eV, and adsorption energies by a mean of 0.04 eV (1% of their mean size) and at most 0.11 eV. In one more the two cells' lowest sites were unlike structures, 1.1 eV apart."], "meanings": "An adsorption energy is from the clean slab and the free atom, and is negative where the atom binds. A barrier for hopping is the highest saddle on the lowest route that was found from the adatom's lowest site to a copy of it, less that site's energy. A structure counts as rearranged, and not as a site, if an atom of the slab has left its place, or if the adatom lies over 2 Å below where it would touch the slab from above (by covalent radii).", "energies_eV": {"barrier for hopping, in the easiest direction": {"r²SCAN+rVV10": 1.326, "PBEsol": 1.318, "RPBE": 1.177}, "adsorption energy": {"r²SCAN+rVV10": -7.297, "PBEsol": -7.358, "RPBE": -6.367}}, "not_found": ["The barrier for exchange with a surface atom isn't given in r²SCAN+rVV10, PBEsol and RPBE, as r²SCAN+rVV10's lowest route ends halfway, with the two atoms sharing one place, and the rest of the way may be far higher. That route's top lies 1.24, 1.35 and 1.06 eV above the site.", "The energy after an exchange from the adatom's lowest site isn't given in r²SCAN+rVV10, as that exchange was followed only halfway."], "agreement_between_methods": ["The barrier for hopping spans 0.149 eV among these 3 methods, or 12% of their mean size.", "The adsorption energy spans 0.991 eV among these 3 methods, or 14% of their mean size.", "They agree on the sign of each energy that more than one of them gives."], "rates_per_second": {"about": "At 25, 100, 250 and 400 °C, for crossing one copy of that saddle from the site that its barrier counts from, by transition-state theory with no tunnelling or recrossing. Every method takes r²SCAN+rVV10's prefactors, which treat the adatom alone, on a held slab, as a quantum harmonic oscillator. The prefactors haven't been checked against measurements, and an error of 0.1 eV in a barrier changes a rate 49-fold at 25 °C and 5.6-fold at 400 °C.", "hopping, in the easiest direction": {"prefactor": "9.6e12, 9.3e12, 9.1e12, 9.1e12 (from vibrations of 8.7, 8.7 and 9.1 THz at the site, and 6.9 and 11.1 THz across the saddle)", "r²SCAN+rVV10": "3.7e-10, 1.1e-5, 1.5e0, 1.1e3", "PBEsol": "5.0e-10, 1.5e-5, 1.8e0, 1.2e3", "RPBE": "1.2e-7, 1.2e-3, 4.2e1, 1.4e4", "fastest_over_slowest": "3.3e2, 1.0e2, 27, 13"}}, "routes_in_r²SCAN+rVV10": {"barrier for hopping, in the easiest direction": "Routes of this height span the whole plane. On the corrected potential one of them has 1 move, of 2.7 Å, and advances by (0.0, -2.7) Å."}, "sites_and_saddles_in_r²SCAN+rVV10": {"lowest site": {"place": "a fourfold hollow", "nearest_neighbours_A": "4 Ir at 2.38", "height_over_the_clean_slab's_outermost_atom_A": 1.41, "most_displaced_atom_of_the_slab": "Ir, by 0.08 Å", "adatom's_Bader_charge_e": 1.04, "adatom's_Hirshfeld_moment_muB": 0.0, "change_in_the_work_function_eV": -0.16, "atoms_around_the_adatom_A": "Si 0.00 0.00 0.00; Ir 1.39 1.39 -1.35; Ir 1.39 -1.39 -1.35; Ir -1.39 1.39 -1.35; Ir -1.39 -1.39 -1.35; Ir 0.00 0.00 -3.20; Ir 2.71 0.00 -3.20; Ir 0.00 -2.71 -3.20; Ir 0.00 2.71 -3.20; Ir -2.71 0.00 -3.20"}, "saddle of the hop": {"energy_over_the_lowest_site_eV": 1.326, "place": "a bridge", "nearest_neighbours_A": "2 Ir at 2.31", "height_over_the_clean_slab's_outermost_atom_A": 1.9, "most_displaced_atom_of_the_slab": "Ir, by 0.05 Å", "adatom's_Bader_charge_e": 1.04, "adatom's_Hirshfeld_moment_muB": 0.0, "change_in_the_work_function_eV": -0.16, "adatom's_rough_share_of_the_motion_along_the_path": 0.98, "atoms_around_the_adatom_A": "Si 0.00 0.00 0.00; Ir -1.37 0.00 -1.85; Ir 1.37 0.00 -1.85; Ir -1.36 -2.72 -1.90; Ir 1.36 -2.72 -1.90; Ir -1.36 2.72 -1.90; Ir 1.36 2.72 -1.90; Ir 0.00 -1.36 -3.70; Ir 0.00 1.36 -3.70"}, "saddle of the exchange, whose barrier isn't given": {"energy_over_the_lowest_site_eV": 1.238, "nearest_neighbours_A": "2 Ir at 2.29, 1 Ir at 2.31, 1 Ir at 2.56", "height_over_the_clean_slab's_outermost_atom_A": 1.03, "most_displaced_atom_of_the_slab": "Ir, by 1.33 Å, with its neighbours 1 Si at 2.31, 2 Ir at 2.44 Å", "adatom's_Bader_charge_e": 1.45, "adatom's_Hirshfeld_moment_muB": 0.01, "cell's_moment_muB": 0.62, "change_in_the_work_function_eV": -0.13, "adatom's_rough_share_of_the_motion_along_the_path": 0.24, "atoms_around_the_adatom_A": "Si 0.00 0.00 0.00; Ir 1.74 -1.12 -0.98; Ir -1.12 1.74 -0.98; Ir -1.63 -1.63 0.00; Ir 1.67 1.67 -0.98; Ir 0.30 0.30 -2.80; Ir -2.40 0.33 -2.84; Ir 0.33 -2.40 -2.84; Ir -1.02 -3.77 -1.01; Ir -3.77 -1.02 -1.01; Ir 0.31 3.02 -2.83; Ir 3.02 0.31 -2.83"}, "halfway structure of the exchange": {"energy_over_the_lowest_site_eV": 1.078, "nearest_neighbours_A": "1 Ir at 2.28, 2 Ir at 2.32, 1 Ir at 2.73", "height_over_the_clean_slab's_outermost_atom_A": 0.82, "most_displaced_atom_of_the_slab": "Ir, by 1.81 Å, with its neighbours 1 Si at 2.28, 2 Ir at 2.44 Å", "adatom's_Bader_charge_e": 1.66, "adatom's_Hirshfeld_moment_muB": 0.0, "cell's_moment_muB": 0.58, "change_in_the_work_function_eV": -0.22, "atoms_around_the_adatom_A": "Si 0.00 0.00 0.00; Ir -1.56 -1.56 0.56; Ir 2.04 -0.76 -0.79; Ir -0.76 2.04 -0.79; Ir 0.60 0.60 -2.59; Ir 1.98 1.98 -0.80; Ir -2.09 0.62 -2.62; Ir 0.62 -2.09 -2.62; Ir -3.41 -0.74 -0.80; Ir -0.74 -3.41 -0.80; Ir -2.08 -2.08 -2.66; Ir -3.44 1.98 -0.83; Ir 1.98 -3.44 -0.83"}}, "clean_surface": {"work_function_eV": {"r²SCAN+rVV10": 5.73, "PBEsol": 5.68, "RPBE": 5.4}, "top_layer's_d_band_centre_from_the_Fermi_level_eV": {"r²SCAN+rVV10": {"Ir": -2.19}}}, "free_atom": {"moment_muB": {"r²SCAN+rVV10": 2.0, "PBEsol": 2.0, "RPBE": 2.0}}, "run_times": ["r²SCAN+rVV10 relaxation of a bulk metal in the DFT code (1 atoms): 12 s on 8 vCPUs (AMD EPYC).", "r²SCAN+rVV10 relaxation of a clean slab (80 atoms): 676 s on 16 vCPUs (AMD EPYC).", "search for sites and paths on the learned potential PET-MAD-S v1.6.0 (81 atoms): 188 s on 8 vCPUs (AMD EPYC).", "r²SCAN+rVV10 single points that steer the search in the DFT code, 2 runs (81 atoms): 10 to 24 s each on one H100.", "search for sites and paths on the learned potential PET-OMAD-S v1.0.0, corrected to the DFT points so far, 2 runs (81 atoms): 132 to 244 s each on 8 vCPUs (AMD EPYC, Intel Xeon).", "r²SCAN+rVV10 points that settle a minimum, and its search for lower states, in the DFT code, 2 runs (81 atoms): 49 to 61 s each on one H100.", "r²SCAN+rVV10 points that settle a saddle, and its search for lower states, in the DFT code, 2 runs (81 atoms): 56 to 82 s each on one H100.", "r²SCAN+rVV10 single point of a clean slab, with the search for lower states, in the DFT code (80 atoms): 773 s on 16 vCPUs (AMD EPYC).", "r²SCAN+rVV10 states of a free atom in the DFT code (1 atoms): 167 s on 8 vCPUs (AMD EPYC).", "r²SCAN+rVV10 single points for the adatom's vibrations in the DFT code, 2 runs (81 atoms): 26 to 27 s each on one H100.", "PBEsol relaxation of a bulk metal in the DFT code (1 atoms): 8 s on 8 vCPUs (AMD EPYC).", "PBEsol relaxation of a clean slab, 2 runs (80 atoms): 42 to 250 s each on 16 vCPUs (AMD EPYC).", "PBEsol single point of a clean slab, with the search for lower states, in the DFT code (80 atoms): 277 s on 16 vCPUs (AMD EPYC).", "PBEsol states of a free atom in the DFT code (1 atoms): 39 s on 8 vCPUs (AMD EPYC).", "PBEsol points that settle a minimum, and its search for lower states, in the DFT code (81 atoms): 26 s on one H100.", "PBEsol points that settle a saddle, and its search for lower states, in the DFT code, 2 runs (81 atoms): 31 to 33 s each on one H100.", "RPBE relaxation of a bulk metal in the DFT code (1 atoms): 9 s on 8 vCPUs (AMD EPYC).", "RPBE relaxation of a clean slab, 2 runs (80 atoms): 30 to 284 s each on 16 vCPUs (AMD EPYC).", "RPBE single point of a clean slab, with the search for lower states, in the DFT code (80 atoms): 300 s on 16 vCPUs (AMD EPYC).", "RPBE states of a free atom in the DFT code (1 atoms): 31 s on 8 vCPUs (AMD EPYC).", "RPBE points that settle a minimum, and its search for lower states, in the DFT code (81 atoms): 27 s on one H100.", "RPBE points that settle a saddle, and its search for lower states, in the DFT code, 2 runs (81 atoms): 29 to 31 s each on one H100."]}